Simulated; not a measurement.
{"film": "amorphous Ga–Zn oxide (Ga:Zn = 1:2)", "defect": "an oxygen vacancy", "method": "Plane-wave PAW DFT in VASP 6.6.1, with the potentials In_d, Ga_d_GW, Zn, O and H, at 450 eV, in a periodic amorphous cell of about 72 metal atoms, made self-consistent at the one k-point (¼, ¼, ¼). Each run begins with a rough one in PBEsol, which in a charged cell gives a BRMIX warning, as it starts from neutral atoms. Every run is a single point at a structure that r²SCAN relaxed in our DFT code, in a cell that a learned potential had quenched. A defect's structure is a minimum from a search about one site. It needn't be the lowest there, nor its charge the stable one. The cell has one defect for about 100 O, and a uniform background cancels any charge. Its O are matched to the perfect film's by the least movement, which also names any vacant site, and a distance from the defect is from the nearest of that site and its H. r²SCAN and LAK are meta-GGAs, and HSE06 is a screened hybrid. A shift is a core electron's binding energy, as XPS sees it, less its element's mean in the perfect cell. An initial-state shift has no hole, and is that of the depth of r²SCAN's 1s level, for the metals too. A shift with the hole comes from the cost in total energy of taking an electron from one atom's O 1s, In 3d, Ga 2p or Zn 2p shell and out of the cell, while the valence electrons relax, without spin, and the atoms and the other core electrons are held. That cost less the 1s level's depth is set against its mean over eight O, or two atoms of that metal, drawn at random from the perfect cell, and the difference is added to the initial-state shift. A defect's cell is aligned with the perfect one on the levels of the half of the atoms that lie furthest from the defect. The atoms described are any hydroxyl's O, the nearest metal to any H on metal and, where electrons are trapped, the nearby metal or pair of metals whose spheres gain most s electrons in r²SCAN. Beside an H, those must also match the metals that hold the electrons in our DFT code. If that leaves no O or no metal, the most changed one is added, which is that within 4 Å whose 1s level the defect moves most, up or down. In, Ga and Zn count as bonded to O within 2.65, 2.35 and 2.5 Å, and to H within 2.45, 2.2 and 2.25, and H to O within 1.3.", "film's_making": "The film is modelled by 7 cubic, periodic and stoichiometric cells of 156 atoms, with no surface and no hydrogen of their own. A learned potential cooled each from a melt, at 30 K/ps from 1,900 to 700 K, at no pressure. Most compositions were cooled more slowly, but those like this one then tend to crystallise. 1 more of this film's cells was dropped for beginning to crystallise. r²SCAN relaxed the cells to zero pressure, though a cube keeps a shear stress of about 1 GPa, and aged them: it put a vacancy (neutral, and +2) or a proton at each O, or a hydride beside each metal atom, relaxed, undid that and relaxed again, and kept any form that was over 0.04 eV lower with no O–O or metal–metal bond. A wider search can still find lower ones. A sputtered or ALD film isn't made so, and its structure may differ.", "known_errors": "An initial-state shift can have the wrong sign beside a defect: in our first 450 or so defects, r²SCAN's hole added 0.4 to 1.0 eV at a hydroxyl, and took 0.3 to 1.0 eV from a metal with trapped electrons, 0.2 ± 0.1 from a hydride's metal and 0.1 ± 0.2 from an O beside a vacancy. Beside a charged defect that was alone, with no free carriers, the shifts would be roughly 0.2 eV higher for each positive charge and lower for each negative one, which can be 100% of them, and that isn't added. The few drawn atoms leave the zero of the shifts with a hole unsure by about 0.04 eV, or 8% of a shift of 0.5 eV. In five defects' cells, a cutoff of 600 eV or four k-points moved r²SCAN's shifts by at most 0.01 eV, or 2% of their mean size. Between gases, such shifts were within about 5% of those of PySCF with all electrons, though each metal had only two or three gases. No larger cell was tried, and no second code has repeated a film.", "lab_check": "Against hydroxyls' measured O 1s shifts in eight crystalline hydroxides and oxyhydroxides, r²SCAN's were 14% (0.16 eV) off on average, mostly too small, which passes our bar of 25%. LAK's and HSE06's were 12% off. In amorphous InGaZnO₄, ZnGa₂O₄ and ZnAl₂O₄, seven separations of O 1s from a metal's line, less the same in that metal's own oxide, were 92% (0.23 eV) off in r²SCAN, which misses that bar, though the sources themselves scatter by 0.1 to 0.3 eV. The shifts of metal–metal bonds in GaSe and InSe had the right sign and were 33% too small, but are too few for a test. No shift at a vacancy or a hydride was checked.", "series": "XPS shifts: oxygen vacancies in amorphous Ga–Zn oxide (Ga:Zn = 1:2)", "cell": {"name": "cell 4, site 120", "atoms_with_no_defect": "Ga24 Zn48 O84", "side_Å": 12.56, "film's_density_g/cm³": 5.14}, "charge": "0", "metals_about_the_vacant_site_in_the_perfect_film": "Zn4", "atoms_within_4_Å_of_the_defect_or_described_below,_by_their_numbers_in_this_cell,_xyz_in_Å": "the vacant site: 0.00 0.00 0.00; Zn 39: -0.87 -1.03 0.68; Zn 29: 1.52 -0.48 -0.19; Zn 44: 0.22 1.41 1.26; Zn 26: -0.47 -1.04 -1.91; O 92: 2.16 0.05 1.64; O 106: -1.58 -2.21 -0.75; O 78: -1.75 2.15 0.56; O 136: 1.29 -1.84 -1.76; Zn 63: 1.05 -1.44 2.53; O 150: -2.84 -0.70 1.04; O 79: -0.83 -1.95 2.48; O 130: 1.55 2.78 0.68; Zn 64: -2.07 2.07 -1.50; O 96: 3.07 0.36 -1.18; O 147: 1.79 -2.62 0.98; O 148: -0.31 2.53 -2.21; O 103: -1.50 -0.03 -3.11; Ga 12: -3.26 1.09 0.86; O 114: 0.23 1.60 3.20; Zn 45: 3.24 2.05 -0.01; Zn 59: 1.03 3.47 -1.30; O 141: -3.61 0.93 -1.08; Zn 65: -3.61 -1.66 -0.46", "atoms": [{"line": "O 1s of atom 79", "is": "the most changed O within 4 Å", "neighbours_(and_how_many_O_each_metal_has)": "Zn at 1.95 Å (4 O), Zn at 1.98 Å (4 O), Zn at 2.01 Å (4 O), Zn at 2.02 Å (3 O)", "from_the_defect_Å": 3.26, "in_the_perfect_film": "Zn at 1.90 Å (4 O), Zn at 1.98 Å (4 O), Zn at 1.98 Å (4 O), Zn at 2.03 Å (4 O)", "moved_from_there_Å": 0.17, "initial-state_shift_in_r²SCAN_eV": 0.01, "of_which_the_change_from_the_perfect_film_eV": -0.21, "shift_with_the_hole_eV": {"r²SCAN": -0.28, "LAK": -0.3, "HSE06": -0.28}}, {"line": "Zn 2p of atom 29", "is": "a metal with a share of the trapped electrons", "neighbours": "O at 2.01, 2.02, 2.10 and 2.45 Å; nearest metal Zn at 2.61 Å", "from_the_defect_Å": 1.61, "in_the_perfect_film": "O at 1.99, 2.00, 2.00, 2.12 and 2.23 Å; nearest metal Ga at 2.83 Å", "moved_from_there_Å": 0.41, "s_electrons_gained_in_r²SCAN": 0.06, "initial-state_shift_in_r²SCAN_eV": 0.9, "of_which_the_change_from_the_perfect_film_eV": 1.13, "shift_with_the_hole_eV": {"r²SCAN": 0.3, "LAK": 0.3, "HSE06": 0.25}}, {"line": "Zn 2p of atom 39", "is": "a metal with a share of the trapped electrons", "neighbours": "O at 1.99, 2.02 and 2.03 Å; nearest metal Zn at 2.61 Å", "from_the_defect_Å": 1.51, "in_the_perfect_film": "O at 1.90, 1.91, 1.96 and 2.04 Å; nearest metal Zn at 2.71 Å", "moved_from_there_Å": 0.47, "s_electrons_gained_in_r²SCAN": 0.05, "initial-state_shift_in_r²SCAN_eV": 1.02, "of_which_the_change_from_the_perfect_film_eV": 0.98, "shift_with_the_hole_eV": {"r²SCAN": 0.2, "LAK": 0.17, "HSE06": 0.15}}], "other_atoms_within_4_Å": {"columns": "the atom (and its neighbours), its distance from the defect in Å, its initial-state shift in r²SCAN, and the change in that from the perfect film, in eV", "rows": ["Zn 44 (4 O) 1.91 0.56 0.78", "Zn 26 (3 O, was 4 O) 2.22 0.99 0.80", "O 92 (GaZn3, was GaZn2) 2.71 -0.13 0.17", "O 106 (GaZn3) 2.82 0.06 0.08", "O 78 (GaZn3) 2.82 0.55 0.11", "O 136 (GaZn3) 2.86 0.15 0.11", "Zn 63 (4 O) 3.09 0.20 0.12", "O 150 (GaZn3) 3.11 0.20 0.03", "O 130 (GaZn3) 3.26 0.25 0.06", "Zn 64 (4 O) 3.29 -0.07 0.08", "O 96 (GaZn3) 3.31 0.36 0.05", "O 147 (GaZn4, was Zn4) 3.32 0.14 0.04", "O 148 (Zn4) 3.38 -0.03 0.09", "O 103 (GaZn2) 3.46 0.35 0.14", "Ga 12 (5 O) 3.55 0.18 0.00", "O 114 (GaZn2) 3.58 -0.15 0.00", "Zn 45 (4 O) 3.84 0.13 0.04", "Zn 59 (4 O) 3.84 0.06 0.05", "O 141 (Ga2Zn, was Ga2Zn2) 3.88 0.04 -0.05", "Zn 65 (4 O, was 5 O) 4.00 -0.05 0.04"]}, "initial-state_shifts_in_r²SCAN_of_the_cell's_83_O": {"mean_change_from_the_perfect_film_of_the_13_within_4_Å_eV": 0.05, "greatest_eV": {"here": 0.78, "at_the_same_sites_in_the_perfect_film": 0.81}, "number_over_+0.8_eV": {"here": 0, "at_the_same_sites_in_the_perfect_film": 1}}, "mean_seconds_for_one_hole_on_16_vCPUs,_with_the_last_two_starting_from_r²SCAN's_orbitals": {"the start in PBEsol": 352, "r²SCAN": 350, "LAK": 399, "HSE06": 2678}, "run_times": ["r²SCAN ground state, with core levels and field gradients, in VASP, 2 runs (155 to 156 atoms): 521 to 646 s each on 16 vCPUs (AMD EPYC, Intel Xeon).", "single points with a core hole in r²SCAN, then LAK, then HSE06, in VASP, 3 runs (155 atoms): 3,491 to 4,087 s each on 16 vCPUs (AMD EPYC).", "LAK ground state, with core levels and field gradients, in VASP (155 atoms): 656 s on 16 vCPUs (AMD EPYC).", "HSE06 ground state, with core levels and field gradients, in VASP (155 atoms): 2,811 s on 16 vCPUs (AMD EPYC)."]}